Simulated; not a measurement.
{"formula": "Hf6CuC4", "space_group": "Cmcm", "property": "relaxed structure and formation energy", "method": {"name": "r²SCAN", "program": "dft", "known_error": "On alloys and other crystals with few anions or none in our tests, it missed measured formation enthalpies by 0.05 eV per atom and volumes by 1.5% on average. Its competing phases and elements may have used any of our builds. Put on one zero, their energies agreed within 0.13 meV per atom in nine of ten, but about one magnetic run in fifty ended in another state."}, "notes": ["A learned potential took the relaxation's first steps, and DFT finished it. No distortion of lower symmetry was looked for, except any that an order of spins or orbitals brings, so the crystal may be unstable against one.", "The values with spin–orbit coupling rest on a further run, with no atom moved. All the others leave it out.", "The hull is built from a list of measured and predicted phases of these elements, in the same method. Most of those were relaxed by a learned potential and then loosely by DFT, which in a few left the potential's cell as it was.", "In our tests the cohesive energies of 22 transition metals missed by 0.4 eV per atom on average, and a compound carries its elements' errors in proportion.", "The states at the Fermi level are averaged over about 0.1 eV.", "A label such as Hf1 counts that element's sites, in the structure's order.", "The formation energy is relative to hcp Hf, fcc Cu and graphite.", "Our list of phases has no other structure of this formula, so none was compared."], "structure": {"cell": {"a": 3.314, "b": 10.983, "c": 17.286}, "sites": [["Hf", "4a", 0, 0, 0], ["Hf", "4c", 0, 0.1578, 0.25], ["Hf", "8f", 0, 0.2751, 0.5788], ["Hf", "8f", 0, 0.4609, 0.1533], ["Cu", "4c", 0, 0.8409, 0.25], ["C", "8f", 0, 0.0898, 0.1225], ["C", "8f", 0, 0.3615, 0.0403]], "relaxed_in": "r²SCAN", "before_relaxation": {"source": "a guess, made by putting other elements into another crystal's structure, and relaxing or resizing it with learned potentials", "space_group": "Cmcm", "cell": {"a": 3.311, "b": 10.982, "c": 17.254}, "sites": [["Hf", "4a", 0, 0, 0], ["Hf", "4c", 0, 0.1561, 0.25], ["Hf", "8f", 0, 0.2768, 0.5781], ["Hf", "8f", 0, 0.4612, 0.153], ["Cu", "4c", 0, 0.8414, 0.25], ["C", "8f", 0, 0.0907, 0.1234], ["C", "8f", 0, 0.3617, 0.041]]}}, "values": {"formation_energy_eV_per_atom": -0.867, "energy_above_hull_meV_per_atom": 1, "cohesive_energy_eV_per_atom": 7.46, "band_gap_eV": 0.0, "states_at_fermi_level_per_eV_per_atom": 0.31, "unenhanced_sommerfeld_coefficient_mJ_per_K2_per_mol_of_atoms": 0.72, "density_g_per_cm3": 12.48, "volume_Å3_per_atom": 14.3, "magnetic_order": "none", "formation_energy_with_spin_orbit_eV_per_atom": -0.869, "band_gap_with_spin_orbit_eV": 0.0, "states_at_fermi_level_with_spin_orbit_per_eV_per_atom": 0.31, "dimensions_of_bonding": 3, "is_polar": false, "nearest_neighbours_Å": {"Hf–C": 2.24, "Hf–Cu": 2.61}, "neighbours": {"Hf1": "6 C (2 at 2.34 and 4 at 2.35 Å) and 12 Hf (4 at 3.15, 4 at 3.27 and 4 at 3.31 Å) [HfC₆ octahedron]", "Hf2": "2 C at 2.33 Å (143° apart), 2 Cu at 2.61 Å and 10 Hf (4 at 3.20, 2 at 3.31 and 4 at 3.47 Å)", "Hf3": "5 C (1 at 2.27, 2 at 2.33 and 2 at 2.35 Å), 12 Hf at 3.17 to 3.47 Å and 1 Cu at 3.22 Å", "Hf4": "3 C at 2.24 Å, 2 Cu at 2.70 Å and 10 Hf at 3.15 to 3.34 Å", "Cu": "8 Hf (2 at 2.61, 4 at 2.70 and 2 at 3.22 Å)", "C1 and C2": "6 Hf at 2.24 to 2.35 Å"}, "shortest_distances_of_other_pairs_Å": {"Cu–Cu": 3.31}, "lowest_mixture_of_other_formulas": [{"formula": "Hf6C5", "space_group": "C2/m", "share_of_atoms": 0.709, "formation_energy_eV_per_atom": -1.04, "structure_is_from": "Alexandria"}, {"formula": "Hf3CuC", "space_group": "Cmcm", "share_of_atoms": 0.207, "formation_energy_eV_per_atom": -0.556, "structure_is_from": "Alexandria"}, {"formula": "Hf7Cu10", "space_group": "Cmce", "share_of_atoms": 0.084, "formation_energy_eV_per_atom": -0.19, "structure_is_from": "the Materials Project"}], "energy_above_that_mixture_meV_per_atom": 1}, "notes_on_the_results": {"notes": ["Through its 2 to 6 C, each Hf shares edges with 0 to 12 Hf, and corners with 6 to 10 Hf (Hf–C–Hf 89 to 179°). That count leaves out Cu.", "The relaxed crystal is itself among the listed phases, one built by analogy with a form of Hf₆AuC₄.", "No lower state came from starting with parallel spins."]}, "run_times": {"relaxation_and_ground_state": ["The learned potential PET-MAD, first guess at the structure, which DFT may not use (22 atoms): 10 s on 4 vCPUs (Intel Xeon).", "r²SCAN single point, 2 runs (22 atoms): 36 s (96 k-points, light settings) and 66 s (40 k-points, spin-polarised) on 4 vCPUs (Intel Xeon).", "r²SCAN single point, 3 runs (22 atoms): from 18 s (96 k-points, spin-polarised, light settings) to 34 s (300 k-points) on 16 vCPUs, summing to 77 s.", "r²SCAN relaxation (22 atoms, 160 k-points, 5 steps): 32 s on 16 vCPUs (AMD EPYC).", "r²SCAN single point with band energies (22 atoms, 160 k-points, bands at 143 k-points): 48 s on 16 vCPUs (Intel Xeon).", "r²SCAN single point with density of states (22 atoms, 54 k-points, 432-point k-mesh for the density of states): 26 s on 16 vCPUs (Intel Xeon).", "r²SCAN+SOC single point with density of states (22 atoms, 54 k-points, 432-point k-mesh for the density of states): 78 s on 16 vCPUs (AMD EPYC).", "Together these used 77 vCPU-minutes."]}}